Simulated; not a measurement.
{"formula": "MnInCl2F", "space_group": "P4/mmm", "property": "band gap", "method": {"name": "HSE06, without phonons or spin–orbit coupling", "program": "dft", "known_error": "We have no test on such magnets, and in our tests on 44 magnetic insulators of 3d metals HSE06 missed the measured gap by 0.7 eV on average."}, "notes": ["Whether the gap is direct is judged in the zone of the magnetic cell, which is twice as large as the crystal's primitive cell and folds its bands.", "HSE06 with spin–orbit coupling isn't set up here for magnets.", "Spin–orbit coupling, which is left out, may change this gap.", "The remaining notes are on the crystal's structure and ground state.", "r²SCAN+U can choose the wrong magnetic order, or give one to a crystal that really has none."], "structure": {"cell": {"a": 5.195, "c": 4.047}, "sites": [["Mn", "1a", 0, 0, 0], ["In", "1d", 0.5, 0.5, 0.5], ["Cl", "2f", 0, 0.5, 0], ["F", "1b", 0, 0, 0.5]], "relaxed_in": "r²SCAN+U (U = 1.7 eV on Mn)", "starting_structure": "a calculated one from the Alexandria database"}, "values": {"band_gap_eV": 2.49, "gap_type": "direct", "least_direct_gap_eV": 2.49, "band_gap_with_spin_orbit_eV": null, "sizes_of_the_largest_moments_within_atomic_spheres_μB": {"Mn": 4.11}}, "ground_state": {"method": "r²SCAN+U", "program": "dft", "energy_above_hull_meV_per_atom": 29, "band_gap_eV": 2.13, "magnetic_order": "antiferromagnetic"}, "run_times": {"this_property": ["HSE06 single point, 2 runs (10 atoms, 32 k-points, spin-polarised): 8 to 13 s each on 16 vCPUs.", "PBEsol+U single point (10 atoms, 16 k-points, spin-polarised): 8 s on 4 vCPUs (Intel Xeon).", "Together these used 6.1 vCPU-minutes."]}}